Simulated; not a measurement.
{"formula": "Sr2Cu4GaSn3", "space_group": "P-4m2", "property": "relaxed structure and formation energy", "method": {"name": "r²SCAN", "program": "dft", "known_error": "On alloys and other crystals with few anions or none in our tests, it missed measured formation enthalpies by 0.05 eV per atom and volumes by 1.5% on average. Its competing phases and elements may have used any of our builds. Put on one zero, their energies agreed within 0.13 meV per atom in nine of ten, but about one magnetic run in fifty ended in another state."}, "notes": ["A learned potential took the relaxation's first steps, and DFT finished it. No distortion of lower symmetry was looked for, except any that an order of spins or orbitals brings, so the crystal may be unstable against one.", "The values with spin–orbit coupling rest on a further run, with no atom moved. All the others leave it out.", "The hull is built from a list of measured and predicted phases of these elements, in the same method. Most of those were relaxed by a learned potential and then loosely by DFT, which in a few left the potential's cell as it was.", "In our tests the cohesive energies of 22 transition metals missed by 0.4 eV per atom on average, and a compound carries its elements' errors in proportion.", "The states at the Fermi level are averaged over about 0.1 eV.", "A label such as Cu1 counts that element's sites, in the structure's order.", "The formation energy is relative to fcc Sr (ferromagnetic in r²SCAN, unlike the real metal; the moments lower that metal by about 8 meV per Sr atom), fcc Cu, α-Ga and grey Sn.", "Our list of phases has no other structure of this formula, so none was compared.", "r²SCAN puts grey tin, the reference for Sn, about 0.1 eV per atom too far below white tin, the metal (against the real difference in Mehl et al., arXiv:2010.07168). So a metal's formation energy can be about 0.1 eV too high for each Sn atom, as our fit to measured intermetallics also finds, with a wide scatter. That changes its energy above the hull only where elemental Sn is a competing phase."], "structure": {"cell": {"a": 4.453, "c": 10.7}, "sites": [["Sr", "2g", 0, 0.5, 0.2483], ["Cu", "1a", 0, 0, 0], ["Cu", "1b", 0.5, 0.5, 0], ["Cu", "2g", 0, 0.5, 0.6268], ["Ga", "1c", 0.5, 0.5, 0.5], ["Sn", "1d", 0, 0, 0.5], ["Sn", "2g", 0, 0.5, 0.8724]], "relaxed_in": "r²SCAN", "before_relaxation": {"source": "a calculated one from the Alexandria database", "space_group": "P-4m2", "cell": {"a": 4.543, "c": 10.597}, "sites": [["Sr", "2g", 0, 0.5, 0.2463], ["Cu", "1a", 0, 0, 0], ["Cu", "1b", 0.5, 0.5, 0], ["Cu", "2g", 0, 0.5, 0.6258], ["Ga", "1c", 0.5, 0.5, 0.5], ["Sn", "1d", 0, 0, 0.5], ["Sn", "2g", 0, 0.5, 0.8732]]}}, "values": {"formation_energy_eV_per_atom": -0.345, "energy_above_hull_meV_per_atom": 42, "cohesive_energy_eV_per_atom": 3.52, "band_gap_eV": 0.0, "states_at_fermi_level_per_eV_per_atom": 0.41, "unenhanced_sommerfeld_coefficient_mJ_per_K2_per_mol_of_atoms": 0.97, "density_g_per_cm3": 6.69, "volume_Å3_per_atom": 21.22, "magnetic_order": "none", "formation_energy_with_spin_orbit_eV_per_atom": -0.345, "band_gap_with_spin_orbit_eV": 0.0, "states_at_fermi_level_with_spin_orbit_per_eV_per_atom": 0.41, "dimensions_of_bonding": 3, "is_polar": false, "nearest_neighbours_Å": {"Cu–Ga": 2.61, "Cu–Sn": 2.61, "Sr–Sn": 3.4}, "neighbours": {"Sr": "6 Sn (4 at 3.40 and 2 at 3.49 Å), 8 Cu (4 at 3.42 and 4 at 3.47 Å) and 2 Ga at 3.49 Å [1 more Sn at 4.02 Å]", "Cu1 and Cu2": "4 Sn at 2.61 Å, 4 Cu at 3.15 Å and 4 Sr at 3.47 Å", "Cu3": "2 Ga at 2.61 Å, 3 Sn (2 at 2.61 and 1 at 2.63 Å) and 4 Sr at 3.42 Å", "Ga": "4 Cu at 2.61 Å, 4 Sn at 3.15 Å and 4 Sr at 3.49 Å [distorted cuboctahedron]", "Sn1": "4 Cu at 2.61 Å, 4 Ga at 3.15 Å and 4 Sr at 3.49 Å [distorted cuboctahedron]", "Sn2": "5 Cu (4 at 2.61 and 1 at 2.63 Å) and 4 Sr at 3.40 Å [1 more Sr at 4.02 Å]"}, "lowest_mixture_of_other_formulas": [{"formula": "Cu3Ga", "space_group": "P6_3/mmc", "share_of_atoms": 0.4, "formation_energy_eV_per_atom": -0.105, "structure_is_from": "the Materials Project"}, {"formula": "SrCuSn2", "space_group": "Cmcm", "share_of_atoms": 0.4, "formation_energy_eV_per_atom": -0.466, "structure_is_from": "the Materials Project"}, {"formula": "SrSn", "space_group": "Cmcm", "share_of_atoms": 0.2, "formation_energy_eV_per_atom": -0.795, "structure_is_from": "the Materials Project"}], "energy_above_that_mixture_meV_per_atom": 42}, "notes_on_the_results": {"notes": ["No lower state came from starting with parallel spins."]}, "run_times": {"relaxation_and_ground_state": ["The learned potential PET-MAD, first guess at the structure, which DFT may not use (10 atoms): 12 s on 4 vCPUs (AMD EPYC).", "r²SCAN single point, 5 runs (10 atoms): from 15 s (144 k-points, light settings) to 37 s (432 k-points) on 4 vCPUs (AMD EPYC), summing to 1.8 min.", "r²SCAN relaxation (10 atoms, 196 k-points, 4 steps): 13 s on 16 vCPUs (AMD EPYC).", "r²SCAN single point with band energies (10 atoms, 200 k-points, bands at 121 k-points): 17 s on 16 vCPUs (AMD EPYC).", "r²SCAN single point with density of states (10 atoms, 147 k-points, 1,176-point k-mesh for the density of states): 16 s on 16 vCPUs (AMD EPYC).", "r²SCAN+SOC single point with density of states (10 atoms, 147 k-points, 1,176-point k-mesh for the density of states): 52 s on 16 vCPUs (AMD EPYC).", "Together these used 34 vCPU-minutes."]}}